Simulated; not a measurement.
{"series": "X• + NH₃ → X–NH₂ + H (X is the site's own atom), at the dangling bond that H127 leaves in a stack of SiO₂ on Si(110), and in stacks of the same bonding, by the channel's share of Ge", "what_changes": "the channel's share of Ge", "about": "These values are gathered from the members' own records, and the series may have further members that aren't given here. A pair of members is compared in the methods that have both. The methods disagree on it if two put it in opposite orders, each by more than any stated margin, and it's otherwise too close to tell if one is within that margin. Signs are counted likewise. A percentage is null where the mean size is within the margin. Agreement between methods doesn't show that they're right.", "quantities": [{"quantity": "the reverse barrier, in eV", "methods_and_checks": ["Plane-wave PAW DFT, with waves that fade out about a cutoff of 510 eV and end at 561, the one k-point (¼, ¼, ¼) and 0.01 eV of Gaussian smearing. A learned potential proposed each route, and r²SCAN and HSE06 each relaxed its ends and its elastic band, unless a member's note says otherwise. The other hybrids are single points on HSE06's path, and the other functionals on r²SCAN's. Each member has its own lowest route, so the partner atoms can differ, as well as what the series changes. A route has a start and an end. Each is this route's own local minimum, with the reactants or the products side by side, and their lowest form can lie well under it. A site alone was relaxed once from the clean stack's structure, with no search for lower forms. Against 10 measured activation energies of H₂'s reaction with dangling bonds and of the H's loss, with zero-point terms, HSE06 was 0.35 eV off on average (16% of their size). That missed our marks, but beat predicting no change between like cases. The others' mean misses were: HISS 0.36 eV (17%), r²SCAN 0.39 eV (18%). At the Si and Ge of a channel, its barriers counted from H₂ in the gas were on average 0.33 eV too low (21%), and its energies to free an H atom 0.48 eV too high (18%). Some of the measured barriers count from H₂ dissolved in the oxide, which could move that first error by 0.1 eV (6%) either way. Those are all in Si, SiGe, SiC or SiO₂, and no other material's, passivant's or step's energy was checked."], "members": [{"member": "0%: a dangling bond on Si, backed by three O, with Si", "note": "In HSE06 and r²SCAN the step between the relaxed ends differs from its name, as Si126–N232 is bonded at both ends. In HSE06 the program warned that an end may lie above its minimum, which would make the barrier from it too low.", "HSE06": 0.38, "HISS": 0.53, "LC-ωPBE": 0.5, "r²SCAN": 0.25, "r²SCAN+rVV10": 0.25, "RPBE": 0.15}, {"member": "25%: a dangling bond on Si, backed by three O, with Si₀.₇₅Ge₀.₂₅", "note": "In HSE06 and r²SCAN the step between the relaxed ends differs from its name, as Si126–N232 is bonded at both ends. In HSE06 and r²SCAN the program warned that an end may lie above its minimum, which would make the barrier from it too low. In r²SCAN another route's end, with the products placed otherwise, lies 0.86 eV under this one's, so the barrier from there is that much higher.", "HSE06": 0.38, "HISS": 0.54, "LC-ωPBE": 0.52, "r²SCAN": 0.26, "r²SCAN+rVV10": 0.26, "RPBE": 0.15}], "agreement": {"margin": 0.05, "all methods": {"on_each_member's_sign": {"agree": 2, "disagree": 0}, "on_each_pair's_order": {"agree": 0, "disagree": 0, "too_close_to_tell": 1}}, "HISS against HSE06": {"on_each_member's_sign": {"agree": 2, "disagree": 0}, "on_each_pair's_order": {"agree": 0, "disagree": 0, "too_close_to_tell": 1}, "mean_difference": 0.155, "mean_absolute_difference_as_percent_of_the_mean_size": 40.8, "mean_absolute_difference_in_changes_between_members_as_percent_of_their_mean_size": null}, "LC-ωPBE against HSE06": {"on_each_member's_sign": {"agree": 2, "disagree": 0}, "on_each_pair's_order": {"agree": 0, "disagree": 0, "too_close_to_tell": 1}, "mean_difference": 0.13, "mean_absolute_difference_as_percent_of_the_mean_size": 34.2, "mean_absolute_difference_in_changes_between_members_as_percent_of_their_mean_size": null}, "r²SCAN against HSE06": {"on_each_member's_sign": {"agree": 2, "disagree": 0}, "on_each_pair's_order": {"agree": 0, "disagree": 0, "too_close_to_tell": 1}, "mean_difference": -0.125, "mean_absolute_difference_as_percent_of_the_mean_size": 32.9, "mean_absolute_difference_in_changes_between_members_as_percent_of_their_mean_size": null}, "r²SCAN+rVV10 against HSE06": {"on_each_member's_sign": {"agree": 2, "disagree": 0}, "on_each_pair's_order": {"agree": 0, "disagree": 0, "too_close_to_tell": 1}, "mean_difference": -0.125, "mean_absolute_difference_as_percent_of_the_mean_size": 32.9, "mean_absolute_difference_in_changes_between_members_as_percent_of_their_mean_size": null}, "RPBE against HSE06": {"on_each_member's_sign": {"agree": 2, "disagree": 0}, "on_each_pair's_order": {"agree": 0, "disagree": 0, "too_close_to_tell": 1}, "mean_difference": -0.23, "mean_absolute_difference_as_percent_of_the_mean_size": 60.5, "mean_absolute_difference_in_changes_between_members_as_percent_of_their_mean_size": null}}}, {"quantity": "the top's height over the separated reactants, with the site neutral, any molecule in the gas and any carrier at the band edge of the material that each member names, in eV", "methods_and_checks": ["Plane-wave PAW DFT, with waves that fade out about a cutoff of 510 eV and end at 561, the one k-point (¼, ¼, ¼) and 0.01 eV of Gaussian smearing. A learned potential proposed each route, and r²SCAN and HSE06 each relaxed its ends and its elastic band, unless a member's note says otherwise. The other hybrids are single points on HSE06's path, and the other functionals on r²SCAN's. Each member has its own lowest route, so the partner atoms can differ, as well as what the series changes. A route has a start and an end. Each is this route's own local minimum, with the reactants or the products side by side, and their lowest form can lie well under it. A site alone was relaxed once from the clean stack's structure, with no search for lower forms. Against 10 measured activation energies of H₂'s reaction with dangling bonds and of the H's loss, with zero-point terms, HSE06 was 0.35 eV off on average (16% of their size). That missed our marks, but beat predicting no change between like cases. The others' mean misses were: HISS 0.36 eV (17%), r²SCAN 0.39 eV (18%). At the Si and Ge of a channel, its barriers counted from H₂ in the gas were on average 0.33 eV too low (21%), and its energies to free an H atom 0.48 eV too high (18%). Some of the measured barriers count from H₂ dissolved in the oxide, which could move that first error by 0.1 eV (6%) either way. Those are all in Si, SiGe, SiC or SiO₂, and no other material's, passivant's or step's energy was checked."], "members": [{"member": "0%: a dangling bond on Si, backed by three O, with Si", "note": "In HSE06 and r²SCAN the step between the relaxed ends differs from its name, as Si126–N232 is bonded at both ends. In HSE06 the program warned that an end may lie above its minimum, which would make the barrier from it too low.", "HSE06": 0.45, "HISS": 0.42, "LC-ωPBE": 0.48, "r²SCAN": 0.1, "r²SCAN+rVV10": -0.16, "RPBE": 0.95}, {"member": "25%: a dangling bond on Si, backed by three O, with Si₀.₇₅Ge₀.₂₅", "note": "In HSE06 and r²SCAN the step between the relaxed ends differs from its name, as Si126–N232 is bonded at both ends. In HSE06 and r²SCAN the program warned that an end may lie above its minimum, which would make the barrier from it too low. In r²SCAN another route's end, with the products placed otherwise, lies 0.86 eV under this one's, so the barrier from there is that much higher.", "HSE06": 0.46, "HISS": 0.43, "LC-ωPBE": 0.49, "r²SCAN": 0.1, "r²SCAN+rVV10": -0.15, "RPBE": 0.95}], "agreement": {"margin": 0.05, "all methods": {"on_each_member's_sign": {"agree": 0, "disagree": 2}, "on_each_pair's_order": {"agree": 0, "disagree": 0, "too_close_to_tell": 1}}, "HISS against HSE06": {"on_each_member's_sign": {"agree": 2, "disagree": 0}, "on_each_pair's_order": {"agree": 0, "disagree": 0, "too_close_to_tell": 1}, "mean_difference": -0.03, "mean_absolute_difference_as_percent_of_the_mean_size": 6.6, "mean_absolute_difference_in_changes_between_members_as_percent_of_their_mean_size": null}, "LC-ωPBE against HSE06": {"on_each_member's_sign": {"agree": 2, "disagree": 0}, "on_each_pair's_order": {"agree": 0, "disagree": 0, "too_close_to_tell": 1}, "mean_difference": 0.03, "mean_absolute_difference_as_percent_of_the_mean_size": 6.6, "mean_absolute_difference_in_changes_between_members_as_percent_of_their_mean_size": null}, "r²SCAN against HSE06": {"on_each_member's_sign": {"agree": 2, "disagree": 0}, "on_each_pair's_order": {"agree": 0, "disagree": 0, "too_close_to_tell": 1}, "mean_difference": -0.355, "mean_absolute_difference_as_percent_of_the_mean_size": 78.0, "mean_absolute_difference_in_changes_between_members_as_percent_of_their_mean_size": null}, "r²SCAN+rVV10 against HSE06": {"on_each_member's_sign": {"agree": 0, "disagree": 2}, "on_each_pair's_order": {"agree": 0, "disagree": 0, "too_close_to_tell": 1}, "mean_difference": -0.61, "mean_absolute_difference_as_percent_of_the_mean_size": 134.1, "mean_absolute_difference_in_changes_between_members_as_percent_of_their_mean_size": null}, "RPBE against HSE06": {"on_each_member's_sign": {"agree": 2, "disagree": 0}, "on_each_pair's_order": {"agree": 0, "disagree": 0, "too_close_to_tell": 1}, "mean_difference": 0.495, "mean_absolute_difference_as_percent_of_the_mean_size": 108.8, "mean_absolute_difference_in_changes_between_members_as_percent_of_their_mean_size": null}}}]}